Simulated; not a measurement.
{"formula": "Cs2AgVS4", "space_group": "Fddd", "property": "each d shell's own U and V, and the gap and moments with them", "method": {"name": "linear response for U and V in r²SCAN, starting from the crystal as relaxed in r²SCAN+rVV10", "program": "dft", "settings": {"element": "V"}, "run_in": "r²SCAN+U+V", "as_run": ["The DFT code calculated U and V by linear response in r²SCAN, without spin and with no atom moved, and repeated that until they were self-consistent."], "by_quantity": ["band gap: r²SCAN with its own U and V"], "in_general": "U, the repulsion within a d shell, and V, that with the ligands' p shells, come from their occupations' response to shifted levels, self-consistently in r²SCAN, on the ground state's structure and magnetic order. A U belongs to its functional and orbitals, here the 2+ ions'. Gaps missed measured ones by 0.4 eV on average in chlorides, bromides and chalcogenides, and 1 in oxides. MnF₂'s is over 3 eV too narrow. The DFT code calculates the states, their responses and each U and V. Our own scripts take means, gaps and orbitals' shares from its outputs, and the middle of any V that it gives only as a range.", "caveats": ["U and V are calculated, but the orbitals on which they act were chosen here partly for giving gaps nearer to some measured ones, perhaps including this crystal's."]}, "notes": ["The DFT code calculated U and V by linear response in r²SCAN, without spin and with no atom moved, and repeated that until they were self-consistent.", "The d shell is full on Ag, which gets no U, since a full shell barely responds."], "values": {"mean_U_by_linear_response_in_r²SCAN_in_eV": 5.29, "mean_V_to_the_ligands_by_linear_response_in_r²SCAN_in_eV": 0.46, "band_gap_by_r²SCAN+U+V_in_eV": 2.02, "band_gap_by_r²SCAN+U_with_its_own_U_and_no_V_in_eV": 1.8, "largest_moment_of_an_atom_by_r²SCAN+U+V_in_μB": 0}, "structure": {"origin_choice": 2, "cell": {"a": 5.812, "b": 13.916, "c": 23.981}, "sites": [["Cs", "16g", 0.125, 0.125, 0.4448], ["Ag", "8a", 0.125, 0.125, 0.125], ["V", "8b", 0.125, 0.125, 0.625], ["S", "32h", 0.0799, 0.2823, 0.9283]], "relaxed_in": "r²SCAN+rVV10", "starting_structure": "a measured one from the Crystallography Open Database"}, "notes_on_the_results": {"notes": ["U: V 5.29 eV. V: V–S 0.46 eV at 2.17 Å.", "Raising the d levels of one V atom drives electrons out of its shell at 0.751 per eV with the potential held, and at 0.147 once the other electrons have responded. U is roughly the difference of those two rates' reciprocals.", "Occupations of the natural d orbitals, out of 1: V, 3.40 electrons, 0.45, 0.42 × 2, 0.20 × 2 of each spin.", "Band gap: U and V give 2.02 eV, the same U alone gives 1.80 eV, and plain r²SCAN gives 1.62 eV.", "Within 0.3 eV of the k-mesh's band edges, the valence band is 77% S p and 18% Ag d, and the conduction band 52% V d, 31% S p and 16% other orbitals. Here d is counted on the 2+ ions' orbitals, and the other orbitals are all the rest, such as s bands and the other cations' empty shells."]}, "run_times": {"this_calculation": ["r²SCAN+U+V self-consistent Hubbard parameters by DFPT with ground states and bands (16 atoms, 5 k-points, 5-point q-mesh): 4.3 min on 16 vCPUs (AMD EPYC)."]}}